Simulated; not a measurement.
{"formula": "Sc5Ge3", "space_group": "P6_3/mcm", "property": "relaxed structure and ground state", "method": {"name": "r²SCAN", "program": "ABINIT 10.8.3", "in_general": "The crystal is relaxed with density functional theory in ABINIT, a plane-wave PAW code, using r²SCAN, a meta-GGA functional, with spin. DFT starts from a learned potential's guess (PET-MAD or PET-OMat) where that lies near the starting structure, and from the starting structure too where the guess goes far. A few collinear magnetic orders are tried wherever a moment survives, and the relaxation keeps the starting symmetry unless such an order lowers it. All this is at 0 K, for perfectly ordered crystals, without zero-point energy, spin–orbit coupling, a Hubbard U or long-range dispersion forces. ABINIT's PAW files are the JTH set, which was made with PBE."}, "structure": {"cell": {"a": 7.941, "c": 5.907}, "sites": [["Sc", "4d", "1/3", "2/3", 0], ["Sc", "6g", 0.2413, 0, 0.25], ["Ge", "6g", 0.6072, 0, 0.25]], "relaxed_in": "r²SCAN", "starting_structure": "a calculated one from the Materials Project", "before_relaxation": {"space_group": "P6_3/mcm", "cell": {"a": 7.943, "c": 5.912}, "sites": [["Sc", "4d", "1/3", "2/3", 0], ["Sc", "6g", 0.2408, 0, 0.25], ["Ge", "6g", 0.6067, 0, 0.25]]}}, "values": {"volume_Å3_per_atom": 20.16, "density_g_per_cm3": 4.56, "formation_energy_eV_per_atom": -0.922, "band_gap_eV": 0.0, "magnetic_order": "none"}, "notes_on_the_results": {"notes": ["Relaxed Sc₅Ge₃: space group P6_3/mcm, 16 atoms in the primitive cell, 20.16 Å³ per atom, 4.56 g/cm³", "Neighbours: Sc1 has 6 Ge at 2.86 Å and 8 Sc (2 at 2.95 and 6 at 3.41 Å). Sc2 has 5 Ge (2 at 2.72, 1 at 2.91 and 2 at 3.19 Å) and 10 Sc (2 at 3.32, 4 at 3.41 and 4 at 3.52 Å). Ge has 9 Sc at 2.72 to 3.19 Å. The shortest Ge–Ge distance is 3.41 Å.", "Formation energy: −0.922 eV per atom, from hcp Sc (space group P6_3/mmc, ferromagnetic in r²SCAN, unlike the real metal; the moments lower it by about 40 meV per atom) and Ge (space group Fd-3m).", "Magnetism: no moments.", "This is the lowest state found from two collinear starts. On the structure relaxed from parallel spins, rougher runs with fewer k-points give the states these energies in meV per Sc: parallel, −0.5; no moments, 0. With each relaxed and with the full k-points, none of them keeps its moments.", "Band gap (r²SCAN): none, so it is a metal. The density of states at the Fermi level, averaged over about 0.1 eV, is 0.54 per eV per atom."]}, "run_times": {"this_calculation": ["ABINIT, r²SCAN single point, 6 runs (16 atoms): from 5.4 min (96 k-points, light settings) to 25 min (175 k-points, spin-polarised) on 16 vCPUs, summing to 84 min.", "The learned potential PET-OMat, finite-difference Hessian to precondition DFT's relaxation (16 atoms): 10 s on 4 vCPUs (AMD EPYC).", "ABINIT, r²SCAN relaxation (16 atoms, 80 k-points, 2 steps): 6.5 min on 16 vCPUs (AMD EPYC).", "ABINIT, r²SCAN single point with band energies (16 atoms, 175 k-points, bands at 64 k-points): 18 min on 16 vCPUs (AMD EPYC).", "Together these used 29 vCPU-hours."]}}